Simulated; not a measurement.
{"formula": "CaNiGe2O6", "space_group": "P2_1/c", "property": "orbital make-up of the electronic states", "method": {"name": "r²SCAN+U (U = 2.4 eV on Ni), with Löwdin's projections of the states", "program": "our DFT code", "known_error": "In our tests on eleven compounds of Cr to Ni, VASP's U, which acts on other orbitals than our DFT code's, gave the d states 1 to 9 points more of the valence edge, in one made the lowest empty state another band's, and moved the d states' centre up by up to 0.4 eV and the anion's p down by up to 0.6 in the five where those were compared, while another choice of orbitals often changes a share by 10 to 60% of itself."}, "notes": ["Our DFT code projects the states on free atoms' orbitals, made orthogonal by Löwdin's method, and our own script averages over energy, so counts and shares are approximate.", "A shell's centre is the mean energy of the middle 80% of its filled states, over all its element's atoms, and its marks are the means around their 10% and 90% points. Its count includes its share of the bonds, so a formally empty shell has one too.", "What a shell has below the lowest energy that is counted, as in the 2s bands of N, O and F, is left out, so its count can be short.", "Energies are from the valence-band top, and states are counted down to −12 eV, or −17 for Ge 4s. A shell may have gaps between its marks, so its centre is a mean and needn't be a level. Weight in a distant band can pull a mark far out, and the centre too.", "The U lowers the filled states of the shell that it acts on and raises the empty ones, so these figures depend on its size.", "The shares of the highest filled and the lowest empty state are means over any states that are degenerate with them. Those within 0.3 eV can differ, since a flatter band nearby can outweigh that state.", "The empty d shell of Ca is projected on for the shares, and not for the counts.", "The d shell of Ca is wide enough to take in part of the neighbours' states, so its weight in the filled states can be too high.", "The remaining notes are on the crystal's structure and ground state.", "In our tests on oxides of divalent Mn or Ni, the gap in r²SCAN with a U was mostly too narrow, by up to 1.8 eV.", "r²SCAN+U can choose the wrong magnetic order, or give one to a crystal that really has none."], "caution": "Some of these results are doubtful; see the notes after them.", "values": {"filled_shells": {"Ni 3d": {"electrons_per_atom": 8.2, "centre_eV": -2.4, "lower_mark_eV": -5.1, "upper_mark_eV": -0.7}, "Ge 4s": {"electrons_per_atom": 0.5, "centre_eV": -7.86, "lower_mark_eV": -9.0, "upper_mark_eV": -5.2}, "Ge 4p": {"electrons_per_atom": 1.0, "centre_eV": -4.87, "lower_mark_eV": -6.4, "upper_mark_eV": -2.5}, "O 2p": {"electrons_per_atom": 5.1, "centre_eV": -3.11, "lower_mark_eV": -6.3, "upper_mark_eV": -1.1}}, "shares_within_0.3_eV_of_the_valence_band_top_percent": {"O 2p": 70, "Ni 3d": 26, "Ge 4p": 1, "Ca 3d": 1, "the rest": 3}, "shares_within_0.3_eV_of_the_conduction_band_bottom_percent": {"Ge 4s": 25, "O 2p": 15, "Ni 3d": 1, "Ge 4p": 1, "the rest": 58}, "shares_of_the_highest_filled_state_percent": {"O 2p": 72, "Ni 3d": 25, "Ge 4p": 1, "Ca 3d": 1, "the rest": 2}, "shares_of_the_lowest_empty_state_percent": {"Ge 4s": 24, "O 2p": 12, "Ni 3d": 1, "the rest": 63}}, "structure": {"cell": {"a": 10.133, "b": 8.957, "c": 5.273, "beta": 103.32}, "sites": [["Ca", "4e", 0.2317, 0.0509, 0.033], ["Ni", "4e", 0.2608, 0.6642, 0.0363], ["Ge", "4e", 0.0159, 0.149, 0.3984], ["Ge", "4e", 0.4611, 0.1505, 0.6888], ["O", "4e", 0.0889, 0.5261, 0.8555], ["O", "4e", 0.1068, 0.2436, 0.6833], ["O", "4e", 0.1468, 0.669, 0.3047], ["O", "4e", 0.3739, -0.0027, 0.7539], ["O", "4e", 0.3628, 0.6542, 0.7449], ["O", "4e", 0.3964, 0.2003, 0.3546]], "relaxed_in": "r²SCAN+U (U = 2.4 eV on Ni)", "starting_structure": "a calculated one from the Materials Project"}, "ground_state": {"method": "r²SCAN+U", "program": "our DFT code", "energy_above_hull_meV_per_atom": 22, "magnetic_order": "antiferromagnetic"}, "notes_on_the_results": {"notes": ["The rest of the states lies in shells that aren't named, such as most elements' outer s, or in no orbital, as between the atoms. At the conduction-band bottom it is so large that the named shells are a poor description. Most metals' empty p shells aren't projected on, so their neighbours' counts and shares take in part of that weight.", "The remaining notes are on the crystal's structure and ground state.", "Started from a learned potential's guess instead, DFT relaxes the crystal into another form, with space group C2/c and 11.78 Å³ per atom, which is 16 meV per atom lower.", "Another structure of this formula, one from the Materials Project in space group C2/c, lies 16 meV per atom below the crystal."]}, "run_times": {"this_property": ["Our DFT code, r²SCAN+U single point with density of states, 2 runs (40 atoms, 45 k-points, 462-point k-mesh for the density of states, spin-polarised): 7.8 to 15 min each on 16 vCPUs.", "Of these, the runs added for the analysis of the shells (methods run: r²SCAN+U) used 2.1 vCPU-hours.", "Of these, the runs added for the analysis of the band edges (methods run: r²SCAN+U) used 3.9 vCPU-hours.", "A calculation may also rest on runs that weren't added for it."]}}